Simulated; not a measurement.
{"formula": "Sr2SmCu2GaO7", "space_group": "Ima2", "property": "magnetic ordering temperature, exchange couplings and magnons", "method": {"name": "r²SCAN linear response, with a classical Monte Carlo", "program": "Our DFT code and UppASD 6.0.2"}, "notes": ["These values belong to the calculated collinear order, which may well not be the real one, and another order would have others.", "The spins are turned slightly, with all the electrons free to relax, and the energy is mapped on E = −Σ J e·e over pairs of unit vectors, so a positive J favours parallel spins.", "The response leaves out the U with which the crystal was relaxed.", "The Curie–Weiss temperature is much rougher than an ordering temperature, and can have the wrong sign where couplings compete.", "A coupling's neighbours are the number of such pairs that an atom of its first site has, on average.", "With the same couplings, quantum spins S would have mean-field and Curie–Weiss temperatures (S + 1)/S times as large as these classical ones.", "The remaining notes are on the crystal's structure and ground state.", "Sm is calculated as trivalent, with its 4f electrons held in the core, so their moment and levels are left out. Its PAW file is pslibrary's, regenerated with an added f projector that was set by agreement with VASP.", "Sm's empty 4f level may really lie below the conduction band, and narrow the gap.", "In our tests on ten oxides and oxychlorides of divalent Cu, the gap in r²SCAN with a U missed measured ones by 0.4 eV on average, and was from 1.0 too narrow to 0.4 too wide.", "r²SCAN+U can choose the wrong magnetic order, or give one to a crystal that really has none."], "caution": "Some of these results are doubtful; see the notes after them.", "values": {"neel_temperature_without_4f_moments_K": 217, "mean_field_temperature_without_4f_moments_K": 382, "curie_weiss_temperature_without_4f_moments_K": -332, "model_keeps_the_order": true, "magnon_bandwidth_meV": 412, "fastest_magnon_speed_km_per_s": 130, "mean_spins_with_what_they_induce_μB": {"Cu": 0.66}, "chief_couplings": [{"pair": "Cu–Cu", "distance_Å": 3.44, "neighbours": 1, "spins": "opposed", "J_meV": -2.2}, {"pair": "Cu–Cu", "distance_Å": 3.87, "neighbours": 4, "spins": "opposed", "J_meV": -20.1}, {"pair": "Cu–Cu", "distance_Å": 5.17, "neighbours": 4, "spins": "parallel", "J_meV": 0.45}, {"pair": "Cu–Cu", "distance_Å": 5.42, "neighbours": 2, "spins": "parallel", "J_meV": 4.5}, {"pair": "Cu–Cu", "distance_Å": 5.52, "neighbours": 2, "spins": "parallel", "J_meV": 5.7}, {"pair": "Cu–Cu", "distance_Å": 7.74, "neighbours": 4, "spins": "parallel", "J_meV": -4.7}, {"pair": "Cu–Cu", "distance_Å": 8.01, "neighbours": 1, "spins": "parallel", "J_meV": -0.02}, {"pair": "Cu–Cu", "distance_Å": 10.84, "neighbours": 2, "spins": "parallel", "J_meV": 1.6}]}, "structure": {"cell": {"a": 22.9, "b": 5.521, "c": 5.42}, "sites": [["Sr", "8c", 0.1516, 0.0168, 0], ["Sm", "4a", 0, 0, 0.0033], ["Cu", "8c", 0.075, 0.5009, 0.0036], ["Ga", "4b", 0.25, 0.5706, 0.9632], ["O", "4b", 0.25, 0.6222, 0.6169], ["O", "8c", 0.0642, 0.2478, 0.2518], ["O", "8c", 0.0667, 0.751, 0.7548], ["O", "8c", 0.1768, 0.0456, 0.5276]], "relaxed_in": "r²SCAN+U (U = 3 eV on Cu)", "starting_structure": "a calculated one from the Materials Project"}, "ground_state": {"method": "r²SCAN+U", "program": "our DFT code", "energy_above_hull_meV_per_atom": 0, "magnetic_order_without_4f_moments": "antiferromagnetic"}, "notes_on_the_results": {"notes": ["In this calculation it is an insulator. The 4f spins of Sm are left out, since those electrons are held in the core. So these results are for the other spins alone. In the real crystal the 4f spins couple to those, which can change the order, its temperature and its magnons, most where the other spins' own couplings are weak.", "All of one atom's couplings add up to: Cu +98.7 meV. In such a sum each counts as positive where it favours this order. The model fades them out between 7 and 14 Å, and each sum is of the faded ones, though the chief couplings are given whole. In the model, parallel spins lie 92 meV per spin above this order, with the structure held.", "This order isn't quite stable in the model, but cooling it in UppASD finds nothing that is lower by a thousandth of its energy.", "In one direction its order has next to no stiffness, since its layers or chains are hardly coupled or since couplings cancel, and a lone layer or chain of such spins never quite orders. So the Monte Carlo's figure is only an estimate: the temperature at which the order spreads across the finite sample that was simulated, or across one of its layers. Whether and where the real crystal orders would depend on its anisotropy and on quantum fluctuations, which are left out.", "The magnons are from linear spin-wave theory without anisotropy. The long waves' speed in the slowest direction couldn't be settled.", "The response is on a k-mesh of 72 points, with a smearing of 0.05 eV.", "On Cu, r²SCAN's magnons are probably too high, as Sr₂CuO₂Cl₂'s are by nearly half."]}, "run_times": {"this_property": ["Our DFT code, r²SCAN single point (26 atoms, 48 k-points, spin-polarised, light settings): 38 s on 16 vCPUs (AMD EPYC).", "Our DFT code, r²SCAN single point with exchange couplings (26 atoms, 72 k-points, spin-polarised): 8.3 min on 16 vCPUs (Intel Xeon).", "UppASD, classical Heisenberg Monte Carlo temperature scan with the model's ground state and spin waves (4 spins and 256 couplings per cell, supercells of some thousands of spins): 4.2 min on 2 vCPUs (AMD EPYC).", "Together these used 2.5 vCPU-hours."]}}